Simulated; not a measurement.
{"formula": "V2Fe3Ni4", "space_group": "C2/m", "property": "relaxed structure and formation energy", "method": {"name": "r²SCAN", "program": "dft", "known_error": "On magnetic metals in our tests, it missed measured formation enthalpies by 0.08 eV per atom and volumes by 2% on average. Its competing phases and elements may have used any of our builds. Put on one zero, their energies agreed within 0.13 meV per atom in nine of ten, but about one magnetic run in fifty ended in another state."}, "notes": ["A learned potential took the relaxation's first steps, and DFT finished it. No distortion of lower symmetry was looked for, except any that an order of spins or orbitals brings, so the crystal may be unstable against one.", "The hull is built from a list of measured and predicted phases of these elements, in the same method. Most of those were relaxed by a learned potential and then loosely by DFT, which in a few left the potential's cell as it was.", "In our tests the cohesive energies of 22 transition metals missed by 0.4 eV per atom on average, and a compound carries its elements' errors in proportion.", "The states at the Fermi level are averaged over about 0.1 eV.", "A label such as Fe1 counts that element's sites, in the structure's order.", "The formation energy is relative to bcc V, ferromagnetic bcc Fe and ferromagnetic fcc Ni.", "Our list of phases has no other structure of this formula, so none was compared.", "r²SCAN puts the magnetic metals Cr, Fe and Co too low in energy beside many of their compounds, so one that has been made can seem unstable, most of all where that element is among its competing phases. In our tests, the formation energies of CoSb, Co₂P, Zr₂Co, HfCo₂, FeGe, FeSi and Cr₃Si lay about 0.1 to 0.2 eV per atom above measured ones, but those of Pt's alloys with Cr or Fe (CrPt₃, FePt, FePt₃ and Fe₃Pt) lay about as far below.", "r²SCAN can give a metal moments that are too large, or that the real one lacks, and can choose the wrong order."], "structure": {"cell": {"a": 8.178, "b": 3.56, "c": 7.569, "beta": 110.33}, "sites": [["V", "4i", 0.3325, 0, 0.7768], ["Fe", "2a", 0, 0, 0], ["Fe", "4i", 0.3367, 0, 0.4423], ["Ni", "4i", 0.0021, 0, 0.6689], ["Ni", "4i", 0.3321, 0, 0.1098]], "relaxed_in": "r²SCAN", "before_relaxation": {"source": "a calculated one from the Alexandria database", "space_group": "C2/m", "cell": {"a": 8.184, "b": 3.549, "c": 7.6, "beta": 110.41}, "sites": [["V", "4i", 0.3327, 0, 0.7764], ["Fe", "2a", 0, 0, 0], ["Fe", "4i", 0.3354, 0, 0.4432], ["Ni", "4i", 0.0024, 0, 0.6686], ["Ni", "4i", 0.3322, 0, 0.1093]]}}, "values": {"formation_energy_eV_per_atom": -0.11, "energy_above_hull_meV_per_atom": 61, "cohesive_energy_eV_per_atom": 4.77, "band_gap_eV": 0.0, "states_at_fermi_level_per_eV_per_atom": 0.75, "unenhanced_sommerfeld_coefficient_mJ_per_K2_per_mol_of_atoms": 1.77, "density_g_per_cm3": 8.1, "volume_Å3_per_atom": 11.48, "magnetic_order": "ferrimagnetic", "kind_of_order_is_decided_in_this_method": true, "net_moment_μB_per_formula_unit": 6.64, "dimensions_of_bonding": 3, "is_polar": false, "nearest_neighbours_Å": {"Ni–Ni": 2.49, "V–Fe": 2.5}, "neighbours": {"V": "5 Fe (2 at 2.50, 2 at 2.51 and 1 at 2.54 Å) and 7 Ni at 2.52 to 2.57 Å [cuboctahedron]", "Fe1": "4 V at 2.51 Å and 8 Ni (2 at 2.51, 2 at 2.55 and 4 at 2.56 Å) [cuboctahedron]", "Fe2": "3 V (2 at 2.50 and 1 at 2.54 Å), 6 Ni at 2.50 to 2.60 Å and 3 Fe (1 at 2.50 and 2 at 2.61 Å) [cuboctahedron]", "Ni1": "3 Ni (2 at 2.50 and 1 at 2.55 Å), 6 Fe at 2.51 to 2.60 Å and 3 V (1 at 2.54 and 2 at 2.56 Å) [cuboctahedron]", "Ni2": "4 Ni (2 at 2.49 and 2 at 2.50 Å), 4 Fe (1 at 2.50, 1 at 2.55 and 2 at 2.56 Å) and 4 V (1 at 2.52, 2 at 2.55 and 1 at 2.57 Å) [cuboctahedron]"}, "shortest_distances_of_other_pairs_Å": {"V–V": 3.53}, "lowest_mixture_of_other_formulas": [{"formula": "VNi3", "space_group": "I4/mmm", "share_of_atoms": 0.593, "formation_energy_eV_per_atom": -0.223, "structure_is_from": "the Materials Project"}, {"formula": "VFe7", "space_group": "I4/mmm", "share_of_atoms": 0.222, "formation_energy_eV_per_atom": -0.08, "structure_is_from": "our own calculations"}, {"formula": "VFe3", "space_group": "Immm", "share_of_atoms": 0.185, "formation_energy_eV_per_atom": -0.115, "structure_is_from": "our own calculations"}], "energy_above_that_mixture_meV_per_atom": 61}, "run_times": {"relaxation_and_ground_state": ["The learned potential PET-OMat, first guess at the structure, which DFT may not use (9 atoms): 12 s on 4 vCPUs (AMD EPYC).", "r²SCAN single point (9 atoms, 98 k-points, spin-polarised): 48 s on 4 vCPUs (Intel Xeon).", "r²SCAN relaxation, 2 runs (spin-polarised, 7 steps): 31 s (9 atoms, 384 k-points) and 36 s (18 atoms, 180 k-points) on 16 vCPUs (Intel Xeon).", "r²SCAN single point, 11 runs (9 atoms, 320 k-points, light settings): from 14 s to 64 s (spin-polarised) on 4 vCPUs (Intel Xeon), summing to 7.2 min.", "r²SCAN single point, 23 runs (spin-polarised): from 10 s (9 atoms, 384 k-points, light settings) to 1.7 min (9 atoms, 864 k-points) on 16 vCPUs (Intel Xeon), summing to 13 min.", "r²SCAN single point with band energies, 2 runs (9 atoms, 864 k-points, bands at 258 k-points, spin-polarised): 41 to 44 s each on 16 vCPUs (Intel Xeon).", "Together these used 4.7 vCPU-hours."]}}